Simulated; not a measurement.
{"series": "Core levels after adsorption of the compounds MCl5 on bare Si(100), with buckled dimers (p(2×2))", "what_changes": "the central atom M", "about": "These values are gathered from the members' own records, and the series may have further members that aren't given here. A pair of members is compared in the methods that have both. The methods disagree on it if two put it in opposite orders, each by more than any stated margin, and it's otherwise too close to tell if one is within that margin. Signs are counted likewise. A percentage is null where the mean size is within the margin. Agreement between methods doesn't show that they're right.", "quantities": [{"quantity": "Cl 2p3/2 binding energy from the clean face's vacuum level, in eV", "methods_and_checks": ["Plane-wave PAW DFT in VASP 6.6.1, as the difference of total energies with and without a core hole, corrected on a surface for the hole's periodic images. Each functional takes the same structure, which r²SCAN+rVV10 in our DFT code relaxed, mostly from a learned potential's proposal. Each element's binding energies are tied to one measured line, so the functionals' agreement on their size shows little, and it's their changes between members that test them. The runs have a frozen core, and on our test molecules r²SCAN's 2p shifts of Al, Si, P and S were on average 6 to 7% larger than all-electron PySCF's, by up to 0.6 eV, and some metals' were off by as large a share or more. A small shift whose initial- and final-state parts nearly cancel can be off by a larger one. A member with unlike atoms of an element gives the sort that its note names. Unless the quantity names an element, that atom can be of another element from one member to the next, as the one that binds comes first. Outside metals each face has its own zero, its vacuum level, so a change of binding energy between faces includes that of their potentials, and spectra wouldn't show it as it stands. Members can differ in their site and coverage, and their own records have the known errors."], "members": [{"member": "MoCl5", "note": "2p3/2 of Cl in MoCl5, bonded to Mo, and to Si of the surface; its own record has a doubt; its sort is unchecked against measurements. Its energy was slow to settle, probably as electrons drifted into a level that the hole pulls down, so every functional's value may include some or all of that transfer."}, {"member": "TaCl5", "note": "2p3/2 of Cl in TaCl5, bonded to Ta, and to Si of the surface; its own record has a doubt; its sort is unchecked against measurements", "r²SCAN": 204.46, "HSE06": 204.48, "PBEsol": 204.36}]}]}